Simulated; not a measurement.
{"formula": "CrP4", "space_group": "C2/c", "property": "sound speeds, the Debye temperature, and rough estimates of the thermal conductivity", "method": {"name": "Christoffel's equation for sound, starting from the crystal as relaxed in PBE+D3", "program": "dft", "run_in": "PBE+D3", "by_quantity": ["Debye temperature, longitudinal speed of sound, transverse speed of sound: PBE+D3, from the elastic constants"], "in_general": "The elastic constants, from strained cells in the ground state's own method, give the speeds and the Debye temperature. Cahill's model gives the conductivity of a glass, and Slack's formula a rough one for the crystal, with no scattering calculated and the anharmonicity guessed from Poisson's ratio. In our test on 51 measured crystals, with r²SCAN's elastic constants, Slack's was typically off by a factor of 2.6, either way. The ground state's own program gives the stresses. Our own scripts fit the elastic constants to them, and apply the published formulas."}, "values": {"longitudinal_sound_speed_of_a_polycrystal_in_km/s": 8.39, "shear_sound_speed_of_a_polycrystal_in_km/s": 5.23, "Debye_mean_of_the_sound_speeds_in_km/s": 5.67, "highest_sound_speed_in_any_direction_in_km/s": 9.74, "lowest_sound_speed_in_any_direction_in_km/s": 4.25, "acoustic_impedance_of_a_polycrystal_in_MRayl": 34.0, "Debye_temperature_from_the_elastic_constants_in_K": 694, "least_lattice_thermal_conductivity_at_300_K_by_Cahill's_model_in_W/(m_K)": 1.34, "lattice_thermal_conductivity_at_300_K_by_Slack's_formula_in_W/(m_K)": null}, "structure": {"cell": {"a": 5.144, "b": 10.631, "c": 5.613, "beta": 110.13}, "sites": [["Cr", "4e", 0, 0.0585, 0.25], ["P", "8f", 0.2269, 0.2838, 0.8079], ["P", "8f", 0.2274, 0.4093, 0.3248]], "relaxed_in": "PBE+D3", "starting_structure": "a calculated one from the Materials Project"}, "notes_on_the_results": {"notes": ["Sound, from the elastic constants by the DFT code's PBE+D3: in a polycrystal 8.39 km/s lengthwise and 5.23 in shear, from a bulk modulus of 138 GPa, a shear modulus of 111 GPa and a density of 4.05 g/cm³. Its acoustic impedance is 34.0 MRayl.", "The three waves' speeds in km/s are 9.19, 6.46 and 4.65 along a; 8.83, 6.46 and 4.25 along b; 7.63, 5.03 and 4.62 along c. Over all directions they range from 4.25 to 9.74.", "Debye temperature: 694 K, from a mean speed of 5.67 km/s, which is over the single crystal's directions and weights the slowest waves most.", "Cahill's model gives 1.34 W/(m K) at 300 K for the conductivity that its lattice would have as a glass, which is roughly the least that it could have.", "In PBE+D3 it is a metal, whose electrons carry and scatter heat, so Slack's estimate is left out."]}, "run_times": {"this_calculation": ["PBE+D3 relaxation in a fixed cell for the elastic constants, 8 runs (10 atoms, 2,028 k-points): from 57 s to 3.3 min (both of those: 5 steps) on 16 vCPUs, summing to 13 min."]}}